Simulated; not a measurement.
{"formula": "FeNi15Ge4", "space_group": "P4/mmm", "property": "plasma frequency and Fermi velocity", "method": {"name": "r²SCAN", "program": "The DFT code and BoltzTraP2 26.3.1", "known_error": "In our tests on 28 metals, its plasma frequencies missed the measured ones by 13% in the median and were mostly too high, most of all in the magnets Fe and FeSn, at 1.7 and 2.6 times the measured."}, "notes": ["BoltzTraP2 interpolated the bands from 112 irreducible k-points. The sums over the Fermi surface are at 300 K, without spin–orbit coupling. The plasma frequency is Drude's, unscreened. All electrons are taken to have one mean free path λ, which isn't calculated. Correlations that make electrons heavier are left out.", "These are the figures of the magnetic order that is given, and can change much with that order.", "The remaining notes are on the crystal's structure and ground state.", "r²SCAN puts the magnetic metals Cr, Fe and Co too low in energy beside many of their compounds, so one that has been made can seem unstable, most of all where that element is among its competing phases.", "r²SCAN can give a metal moments that are too large, or that the real one lacks, and can choose the wrong order."], "caution": "The crystal's structure or ground state is in some doubt; see the notes after the results.", "values": {"plasma_frequency_eV": 1.96, "rms_fermi_velocity_1e5_m_per_s": 1.89, "resistivity_times_mean_free_path_1e-16_ohm_m2": 31.0, "lowest_plasma_frequency_eV": 1.34, "highest_plasma_frequency_eV": 2.21, "resistivity_times_mean_free_path_along_best_axis_1e-16_ohm_m2": 25.2, "resistivity_times_mean_free_path_along_worst_axis_1e-16_ohm_m2": 57.0, "spin_polarisation_of_current_percent": 55}, "structure": {"cell": {"a": 3.533, "c": 17.628}, "sites": [["Fe", "1a", 0, 0, 0], ["Ni", "1c", 0.5, 0.5, 0], ["Ni", "2e", 0, 0.5, 0.5], ["Ni", "2h", 0.5, 0.5, 0.1997], ["Ni", "2h", 0.5, 0.5, 0.3998], ["Ni", "4i", 0, 0.5, 0.0982], ["Ni", "4i", 0, 0.5, 0.2995], ["Ge", "2g", 0, 0, 0.1995], ["Ge", "2g", 0, 0, 0.3998]], "relaxed_in": "r²SCAN", "starting_structure": "a calculated one from the Alexandria database"}, "ground_state": {"method": "r²SCAN", "program": "dft", "energy_above_hull_meV_per_atom": 7, "magnetic_order": "ferromagnetic", "kind_of_order_is_decided_in_this_method": false}, "notes_on_the_results": {"notes": ["The plasma frequency is 2.21 eV in the ab plane and 1.34 along c, with a root mean square of 1.96.", "The resistivity times λ is 25.2 × 10⁻¹⁶ Ω m² in the ab plane and 57.0 along c, with a harmonic mean of 31.0.", "The mean plasma frequency is 1.73 eV for the majority spin and 0.93 eV for the minority spin, which add in squares. In these sums the two spins have 0.10 and 0.35 states per eV and atom, with root-mean-square velocities of 3.50 and 1.01 × 10⁵ m/s. With one relaxation time, the current's spin polarisation is 55%, in favour of the majority spin.", "The remaining notes are on the crystal's structure and ground state.", "The magnetic order is undecided, since the lowest states are too close to rank with confidence."]}, "run_times": {"this_property": ["r²SCAN single point with band energies, 4 runs (20 atoms, 968 k-points, spin-polarised): from 45 s (bands at 56 k-points) to 74 s (bands at 160 k-points) on 16 vCPUs (AMD EPYC), summing to 3.9 min.", "BoltzTraP2, band interpolation and Boltzmann transport, 2 runs (20 atoms): 5 s (31 bands, 56 irreducible k-points) and 6 s (33 bands, 112 irreducible k-points) on 4 vCPUs (Intel Xeon).", "Together these used 63 vCPU-minutes."]}}